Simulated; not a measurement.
{"property": "segregation of a dopant, solute or vacancy to a planar fault", "host": "Cu", "host_structure": "fcc", "fault": "coherent twin boundary on (1 1 1)", "guest": "P on a site of Cu", "series": ["Guests on sites of Cu at the coherent twin boundary on (1 1 1) in fcc Cu"], "definition": "A segregation energy is that of the cell with the guest at a site, less that with it at the reference, 8.3 Å from the fault's middle. A negative one means that the fault binds the guest.", "method": "r²SCAN, with plane waves and PAW, in a fixed periodic cell of 192 sites, in which the faults lie 17 Å apart and the guest 8.8 Å from its images. The learned potential PET-MAD, which knows no charge, relaxed 15 starts, with the guest or its neighbours pushed off each site. r²SCAN relaxed every atom, from each ideal site, keeping each start's symmetry. The plane waves faded out smoothly about a cutoff of 450 eV, with Gaussian smearing of 0.2 eV, and energies are taken to zero width. It was relaxed on 4×4×1 k-points, and its energy is on 7×7×2. The DFT code's search for lower electronic states ran on each final structure, on the coarser mesh, and included magnetic ones. PBEsol and RPBE repeated the main sites as single points on r²SCAN's structures, at 360 and 360 eV. The structures were scaled by 0.997 for PBEsol and 1.027 for RPBE, which brings the pure host to that functional's own volume. There is no spin–orbit coupling, and no vibration or temperature. Neighbours are listed out to 3.08 Å, or to 1.22 times the nearest one's distance if that is more.", "known_errors": "No segregation energy has been checked directly. The changes that they imply in an intrinsic fault's energy missed their check against four measured alloys of Cu and Ag, with 5 to 10% of solute: all fell, as measured, but the median error was 75% (8 mJ/m²), and the three of Cu fell too far. Wider or longer cells, or denser k-meshes, moved the energies of ten substitutional solutes in nonmagnetic elemental metals by 0.005 eV (5%) on average, and at most by 0.02. Larger cells weren't tried in compounds. A search with three times the starts and no symmetry changed one of 13 cases drawn at random, none of them an interstitial, by over 0.01 eV. That was Ni in TiN, by 0.06, which can leave its site in several directions. A metal's expansion is an estimate, corrected by the finer mesh's stress and a guessed stiffness, and can differ by 0.05 Å from its relaxed structure's.", "segregation_energy_on_the_site_nearest_the_fault's_middle_eV": {"r2SCAN": -0.083, "PBEsol": -0.081, "RPBE": -0.066}, "agreement": "The methods agree on the sign. They span 0.017, or 22% of their mean size.", "sites": [{"height_ang": 0.0, "segregation_energy_eV": {"r2SCAN": -0.083, "PBEsol": -0.081, "RPBE": -0.066}, "r2SCAN": {"without_the_guest": {"stacking": "hexagonal", "neighbours_ang": "12 Cu at 2.530", "bader_charge_e": 0.0}, "neighbours_ang": "12 Cu at 2.527", "move_off_the_site_ang": 0.0, "bader_charge_e": -0.58, "segregation_on_the_coarser_mesh_eV": -0.071}}, {"height_ang": -2.07, "segregation_energy_eV": {"r2SCAN": -0.062, "PBEsol": -0.064, "RPBE": -0.049}, "r2SCAN": {"without_the_guest": {"stacking": "cubic", "neighbours_ang": "9 Cu at 2.528, 3 Cu at 2.532", "bader_charge_e": 0.0}, "neighbours_ang": "9 Cu at 2.525, 3 Cu at 2.540", "move_off_the_site_ang": 0.02, "bader_charge_e": -0.57, "segregation_on_the_coarser_mesh_eV": -0.049}}, {"height_ang": -4.13, "segregation_energy_eV": {"r2SCAN": -0.008}, "r2SCAN": {"without_the_guest": {"stacking": "cubic", "neighbours_ang": "12 Cu at 2.528", "bader_charge_e": 0.0}, "neighbours_ang": "9 Cu at 2.527, 3 Cu at 2.534", "move_off_the_site_ang": 0.0, "bader_charge_e": -0.57, "segregation_on_the_coarser_mesh_eV": -0.007}}, {"height_ang": -6.2, "segregation_energy_eV": {"r2SCAN": -0.001}, "r2SCAN": {"without_the_guest": {"stacking": "cubic", "neighbours_ang": "12 Cu at 2.528", "bader_charge_e": 0.0}, "neighbours_ang": "9 Cu at 2.528, 3 Cu at 2.532", "move_off_the_site_ang": 0.0, "bader_charge_e": -0.57, "segregation_on_the_coarser_mesh_eV": -0.008}}, {"height_ang": -8.26, "role": "the reference", "stands_at_eV": 0.0, "r2SCAN": {"without_the_guest": {"stacking": "cubic", "neighbours_ang": "12 Cu at 2.528", "bader_charge_e": 0.0}, "neighbours_ang": "12 Cu at 2.529", "move_off_the_site_ang": 0.0, "bader_charge_e": -0.57}}], "change_in_the_fault's_energy_for_each_percent_of_those_sites_mJ_per_m2": {"about": "It's an estimate for dilute guests spread at random, with no segregation. One part sums the energies on the 5 atomic planes of Cu nearest the fault, and is uncertain by about 0.7, from the reference alone. The other is from the fault's own stress, as each per cent changes the lattice by +0.039%, taken as alike along all axes.", "r2SCAN": -6.4, "its_parts": {"from_the_sites": -6.4, "from_the_lattice": 0.1}}, "relaxation_volume_at_the_reference_from_the_cell's_pressure_r2SCAN_ang3": 1.3, "clean_fault_r2SCAN": {"energy_mJ_per_m2": 24.3, "expansion_along_the_normal_ang": 0.01, "volume_for_each_site_ang3": 11.43}, "perfect_crystal_r2SCAN": {"space_group": "Fm-3m (225)", "unstrained_cell_to_which_the_indices_refer": {"a_ang": 3.576, "b_ang": 3.576, "c_ang": 3.576, "alpha": 90.0, "beta": 90.0, "gamma": 90.0}, "bulk_modulus_at_fixed_shape_and_sites_GPa": 162}, "structures_r2SCAN": {"about": "The atoms are those nearest the guest, in Å from it, with z along the fault's normal.", "cell_ang": [[7.585, -4.379, 0.0], [0.0, 8.759, 0.0], [0.0, 0.0, 33.043]], "at_a_height_of_0.0_ang": ["P 0.000 0.000 0.000", "Cu -1.262 0.729 -2.064", "Cu -1.262 0.729 2.064", "Cu 0.000 -1.458 -2.064", "Cu 0.000 -1.458 2.064", "Cu 1.262 0.729 -2.064", "Cu 1.262 0.729 2.064", "Cu 1.259 2.193 0.000", "Cu 2.529 -0.006 0.000", "Cu -1.270 -2.187 0.000", "Cu 1.270 -2.187 0.000", "Cu -2.529 -0.006 0.000", "Cu -1.259 2.193 0.000", "Cu -2.547 -1.471 -2.087", "Cu -2.547 -1.471 2.087", "Cu 2.547 -1.471 -2.087", "Cu 2.547 -1.471 2.087", "Cu 0.000 2.941 -2.087", "Cu 0.000 2.941 2.087", "Cu 3.786 2.186 0.000", "Cu 0.000 -4.372 0.000", "Cu -3.786 2.186 0.000", "Cu 3.788 0.724 -2.076", "Cu 3.788 0.724 2.076", "Cu -2.521 2.919 -2.076", "Cu -2.521 2.919 2.076", "Cu -1.267 -3.643 -2.076", "Cu -1.267 -3.643 2.076", "Cu 1.267 -3.643 -2.076", "Cu 1.267 -3.643 2.076"], "at_the_reference": ["P 0.000 0.000 0.000", "Cu 1.264 2.188 0.000", "Cu 2.527 0.000 0.000", "Cu -1.264 -2.188 0.000", "Cu 1.264 -2.188 0.000", "Cu -2.527 0.000 0.000", "Cu -1.264 2.188 0.000", "Cu 1.263 0.729 -2.069", "Cu -1.263 -0.729 2.069", "Cu 1.263 -0.729 2.069", "Cu 0.000 -1.458 -2.069", "Cu 0.000 1.458 2.069", "Cu -1.263 0.729 -2.069", "Cu 2.546 1.470 2.086", "Cu -2.546 -1.470 -2.086", "Cu 0.000 -2.940 2.086", "Cu 2.546 -1.470 -2.086", "Cu -2.546 1.470 2.086", "Cu 0.000 2.940 -2.086", "Cu -3.788 -0.725 2.069", "Cu 2.521 2.918 -2.069", "Cu -2.521 -2.918 2.069", "Cu 3.788 0.725 -2.069", "Cu -1.267 -3.643 -2.069", "Cu 2.521 -2.918 2.069", "Cu 1.267 -3.643 -2.069", "Cu 3.788 -0.725 2.069", "Cu -3.788 0.725 -2.069", "Cu -1.267 3.643 2.069", "Cu -2.521 2.918 -2.069"]}, "run_times": ["r²SCAN relaxation of the perfect crystal, in the DFT code (1 atoms): 12 s on 8 vCPUs (AMD EPYC).", "r²SCAN relaxation of a fault, with single points of it and of the perfect crystal, in the DFT code, in which at least one calculation stopped for want of memory (16 atoms): 551 s on 16 vCPUs (AMD EPYC).", "a search of a guest's sites and forms on the learned potential PET-MAD (192 atoms): 45 s on 16 vCPUs (Intel Xeon).", "r²SCAN runs of the wide cell without a guest, in the DFT code, 2 runs (192 atoms): 62 to 359 s each on 16 vCPUs (AMD EPYC).", "r²SCAN relaxation and single point of a guest at one site, in the DFT code, 5 runs (192 atoms): 1,245 to 1,771 s each on 16 vCPUs (AMD EPYC).", "PBEsol search for the perfect crystal's volume, in the DFT code (1 atoms): 4 s on 8 vCPUs (AMD EPYC).", "PBEsol single points on r²SCAN's structures, in the DFT code, 3 runs (192 atoms): 578 to 701 s each on 16 vCPUs (AMD EPYC).", "RPBE search for the perfect crystal's volume, in the DFT code (1 atoms): 6 s on 8 vCPUs (AMD EPYC).", "RPBE single points on r²SCAN's structures, in the DFT code, 3 runs (192 atoms): 341 to 756 s each on 16 vCPUs (AMD EPYC)."]}